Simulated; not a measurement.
{"formula": "SrGaGe", "space_group": "Imm2", "property": "optical response and colour of a metal", "method": {"name": "r²SCAN", "program": "dft", "known_error": "In our tests on 21 metals, its reflectance near 633 nm missed the measured one by 4 percentage points in the median, but by 19 to 28 in copper, TiN and AuAl₂, and in an earlier test by 38 in VN."}, "notes": ["The spectrum is that of independent particles, without local fields or spin–orbit coupling. The free electrons' damping isn't calculated, but taken as 0.1 eV. The transitions between bands are smeared by 0.1 eV, and their lifetimes, which would smooth peaks and dips, are left out.", "A reflectance is a flat surface's at normal incidence, and the colour is that of its mirror reflection in daylight. They and ε are means over polarisations. The film is free-standing and has that mean ε, and the sunlight is AM1.5G. The sphere is far smaller than the wavelength, and a value for a range is a mean over photon energy. The dip is the lowest clear local minimum from 390 to 750 nm, and its place is only rough.", "The lowest plasmon is taken as the first energy at which ε₁ rises through zero with an ε₂ under 2, or under 5 if that zero is sharp. The strongest peak of energy loss can lie far higher. Over 8 eV ε₁ often grazes zero, so the plasmon can be many eV wide, and another zero could have counted. Its energy hasn't been tested against measurement."], "caution": "The crystal's structure or ground state is in some doubt; see the notes after the results.", "structure": {"cell": {"a": 4.272, "b": 9.443, "c": 7.393}, "sites": [["Sr", "2a", 0, 0, 0], ["Sr", "2b", 0, 0.5, 0.0077], ["Ga", "4d", 0, 0.2263, 0.3355], ["Ge", "4d", 0, 0.2431, 0.6699]], "relaxed_in": "r²SCAN", "starting_structure": "a calculated one from the Alexandria database"}, "values": {"unscreened_plasma_energy_of_free_electrons_eV": 3.75, "least_unscreened_plasma_energy_over_polarisations_eV": 2.61, "polarisation_of_plasmon_and_onset": "along a", "lowest_plasmon_eV": 12.67, "interband_onset_eV": null, "reflectance_percent": {"450 nm": 42, "550 nm": 39, "633 nm": 32, "650 nm": 33}, "permittivity_at_633_nm": {"ε1": 6.9, "ε2": 9.3}, "dip_in_reflectance": {"wavelength_nm": 630, "reflectance_percent": 32}, "interband_ε2": {"0.5 eV": 21, "0.75 eV": 21, "1 eV": 14, "1.25 eV": 13, "1.5 eV": 11, "2 eV": 9.2, "3 eV": 13, "5 eV": 6.6}, "colour_CIELAB": {"L*": 68, "a*": -7, "b*": -5, "C*": 9}, "sunlight_absorbed_by_an_opaque_piece_percent": 54, "daylight_through_a_10_nm_film_percent": 33, "width_of_hyperbolic_range_eV": 0.0, "absorption_of_a_small_sphere_in_water_um2_per_um3": {"400 to 700 nm": 13, "700 to 1350 nm": 11}, "mean_interband_ε2_from_800_to_2500_nm": 16}, "ground_state": {"method": "r²SCAN", "program": "dft", "energy_above_hull_meV_per_atom": 20, "magnetic_order": "none"}, "notes_on_the_results": {"notes": ["The free electrons' plasma energy is 3.75 eV (4.4 along a, 2.6 along b and 4.0 along c). The plasmon is given for light polarised along a, where the crystal conducts best. That polarisation's ε₁ first rises through zero at 1.04 eV, but with an ε₂ of 11 that is too damped to count as a plasmon. The lowest zero that is sharp, or has little loss, is the plasmon at 12.67 eV.", "Up to 8 eV, the mean ε₂ of the transitions between bands has local peaks of 21 at 0.5 eV and 17 at 2.4 eV. For light polarised along a, the ε₂ of the transitions between bands is already over 1 at 0.3 eV, the lowest energy that is looked at, so no onset is given. A clear window, in which it stays under 1 just above the plasmon, is looked for only where the plasmon lies under 5 eV.", "At 633 nm, by axis, ε is 10 + 12i along a, 2.6 + 3.5i along b and 8.3 + 13i along c. Depending on the polarisation, it reflects 39% along a, 18% along b and 40% along c, a contrast of 23 points by the unrounded values.", "Between 0.5 and 5 eV, a small sphere of it in water absorbs with its most prominent peak at 1.65 eV, where its cross-section for each volume is 15 μm² per μm³ and ε is −1.3 + 5.1i for the polarisation that absorbs most. By 5 eV that cross-section has risen further, to 72. The sphere's plasmon needs ε₁ near −3.5 and a small ε₂.", "From 3.30 eV to 5.39 eV, ε₁ is negative for one polarisation and positive for another, and that is the widest of several such stretches. But to count as hyperbolic it has to be larger in size than ε₂ in both, and no such range is 0.05 eV wide. Within that stretch it comes nearest at 4.27 eV, where ε is −6.0 + 10i along a, 5.1 + 8.7i along b and −6.0 + 11i along c.", "The remaining notes are on the crystal's structure and ground state.", "The crystal lies 20 meV per atom above another structure of this formula, one from the Materials Project in space group P6_3/mmc."]}, "run_times": {"this_property": ["r²SCAN single point with independent-particle optics (6 atoms, 432 k-points, 216-point k-mesh for the optics, 90 bands, k·p interpolation between the k-points): 1.7 min on 4 vCPUs (Intel Xeon)."]}}